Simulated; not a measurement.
{"formula": "Zn4SiS6", "space_group": "Cc", "property": "spin–orbit splittings at the band edges", "method": {"name": "r²SCAN with spin–orbit coupling", "program": "dft", "known_error": "In our tests on 11 semiconductors with no atom heavier than tellurium, r²SCAN's split-off energies were typically 5% under the measured ones (in Carrier and Wei, arXiv:cond-mat/0403409), while its gaps are usually too narrow, and its spin splittings have had only one test against measurement (Sakano et al., arXiv:1205.3005)."}, "notes": ["The bands, and so the gap, were made self-consistent with spin–orbit coupling, with no atom moved.", "The remaining notes are on the crystal's structure and ground state.", "The gap in r²SCAN is typically 20 to 30% too narrow, by our tests."], "structure": {"cell": {"a": 11.678, "b": 6.756, "c": 11.667, "beta": 109.53}, "sites": [["Zn", "4a", 0, 0.0702, 0], ["Zn", "4a", 0.1411, 0.283, 0.3446], ["Zn", "4a", 0.3298, 0.3998, 0.6945], ["Zn", "4a", 0.3453, 0.1044, 0.0024], ["Si", "4a", 0.0763, 0.232, 0.7571], ["S", "4a", 0.1334, 0.487, 0.688], ["S", "4a", 0.1407, 0.0246, 0.1996], ["S", "4a", 0.1461, 0.252, 0.9468], ["S", "4a", 0.3281, 0.2462, 0.5088], ["S", "4a", 0.3863, 0.2581, 0.1949], ["S", "4a", 0.4537, 0.2734, 0.8856]], "relaxed_in": "r²SCAN", "starting_structure": "a guess, made by putting other elements into another crystal's structure, and relaxing or resizing it with learned potentials"}, "values": {"r²SCAN_gap_without_the_coupling_eV": 2.23, "r²SCAN_gap_with_the_coupling_eV": 2.22, "valence_top_at": "Γ", "conduction_bottom_at": "Γ", "valence_spin_splitting_meV": 0, "valence_spin_splitting_coefficient_α_eV_Å": "under 0.05", "conduction_spin_splitting_meV": 0, "conduction_spin_splitting_coefficient_α_eV_Å": "under 0.05"}, "ground_state": {"method": "r²SCAN", "program": "dft", "energy_above_hull_meV_per_atom": 70, "magnetic_order": "none"}, "notes_on_the_results": {"notes": ["Without the coupling, neither edge is a threefold level that lies clear of the other bands, so no split-off energy is given.", "Spins at the valence edge: the band's two branches lie within 1 meV of each other. Near Γ they have no splitting that is linear in k, or one with a coefficient under 0.05 eV Å. The fit gives about 0.032, which is too small to be resolved here.", "Spins at the conduction edge: the band's two branches lie within 1 meV of each other. Near Γ they have no splitting that is linear in k, or one with a coefficient under 0.05 eV Å."]}, "run_times": {"this_property": ["r²SCAN+SOC single point with band energies (22 atoms, 24 k-points, with a search for the band edges over many further k-points): 1.8 min on 16 vCPUs (AMD EPYC)."]}}